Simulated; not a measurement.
{"formula": "LaMn2GeN", "space_group": "Cmcm", "property": "magnetocrystalline anisotropy and orbital moments", "method": {"name": "r²SCAN with spin–orbit coupling, in the projected form, by second variation, without the spins' canting", "program": "dft", "known_error": "On insulators with first-row d³ or high-spin d⁵ ions in our tests, it missed the measured anisotropy by up to 0.35 meV per magnetic atom. On eight of those in the DFT code, second variation missed by up to 0.13 meV, which was half of that crystal's measured value, and gave the wrong sign for one with a tiny anisotropy. r²SCAN has no unique form for spins that can tilt. On 60 random magnets with small cells, in the DFT code but with older PAW data and coarser k-meshes, the spin–orbit part in its multicollinear form, which we trust less, differed from the projected form's by a median of 21%, and had the other sign for 6."}, "notes": ["The anisotropy is for 0 K, and includes the dipolar energy. We haven't tested the orbital moments against measurements.", "The remaining notes are on the crystal's structure and ground state.", "r²SCAN can choose the wrong magnetic order, or give one to a crystal that really has none."], "caution": "Some of these results are doubtful; see the notes after them.", "values": {"anisotropy_constant_MJ_per_m3": 0.0026, "anisotropy_energy_meV_per_magnetic_atom": 0.0007, "hard_axis": "c", "direction_is_clear_of_the_known_error": false, "orbital_moments_μB": {"spins along b": {"Mn": 0.01}, "spins along a": {"Mn": 0.007}}}, "structure": {"cell": {"a": 3.915, "b": 11.535, "c": 7.377}, "sites": [["La", "4c", 0, 0.4577, 0.25], ["Mn", "8f", 0, 0.1625, 0.0568], ["Ge", "4c", 0, 0.7321, 0.25], ["N", "4a", 0, 0, 0]], "relaxed_in": "r²SCAN", "starting_structure": "a calculated one, made by putting other elements into a structure from the Materials Project or the Crystallography Open Database and relaxing it with the learned potential PET-OMat"}, "ground_state": {"method": "r²SCAN", "program": "dft", "energy_above_hull_meV_per_atom": 0, "magnetic_order": "antiferromagnetic"}, "notes_on_the_results": {"notes": ["In the calculated order, spins are opposed in all of the Mn–Mn pairs at 2.85 Å and in all at 2.93 Å. The real crystal's pattern can be another.", "Spin–orbit coupling is added to the collinear state by second variation. In r²SCAN the spin moments within atomic spheres are Mn ±3.11 μB.", "The easiest direction comes out as b. Spins along a cost 0.0007 meV per magnetic atom more, and along c, the hardest, 0.0727. The barrier between the first two is K = 0.0026 MJ/m³, to within about 0.0032 from the k-points and their smearing. K is too near its error, so which direction is easier isn't settled.", "In meV per magnetic atom, the energy along a less that along b is made of +0.0255 from spin–orbit coupling in second variation and −0.0248 from the dipolar fields between the atoms (without a sample's shape). Half the change in each element's spin–orbit energy is La +0.0557, Mn +0.0108, Ge −0.0339, N −0.0053. That splits what two elements cause together equally between them, and would add up to the first part if second order were exact.", "Orbital moments are means over a site's atoms, projected on orthogonalised (Löwdin) atomic orbitals, in second variation, and positive where parallel to the atom's spin.", "The dipolar part is summed over the spin density of the run without spin–orbit coupling. It leaves out each atom's field on itself, taking an atom to be all the points that lie nearest to it. With touching spheres as the atoms, it would be −0.0374 meV per magnetic atom, in place of −0.0248.", "In its projected form, r²SCAN sees the spin density only along the direction that is being tested, so a tilt of the spins away from that direction has no exchange field. Symmetry lets the spins cant when they lie along some of these directions. The projected form leaves out the energy of that canting, which can exceed the whole anisotropy, and reverse its sign. Second variation in the multicollinear form, which includes canting but can also give an ion a false anisotropy, above all one of spin ½, would make the whole energy along a less that along b +0.0157 meV per magnetic atom, in place of +0.0007.", "The finest k-mesh has 2,400 points, with a smearing of 0.1 eV. The directions are compared by their free energies at that smearing. The PAW data and the cutoff, of 561 eV, are the defaults of the DFT code.", "The remaining notes are on the crystal's structure and ground state.", "Calculated moments can open a gap as narrow as this crystal's in one that is really a metal, as r²SCAN's do in TaSe₂, though a real gap may also be wider."]}, "run_times": {"this_property": ["r²SCAN single point (10 atoms, 300 k-points, spin-polarised): 38 s on 8 vCPUs (Intel Xeon).", "NumPy and SciPy, dipolar sum over the spin density: 4 s on 8 vCPUs (Intel Xeon).", "r²SCAN single point with force-theorem magnetic anisotropy, continued from the converged state, 2 runs (10 atoms, 300 k-points, 2,400-point k-mesh for the non-self-consistent bands, spin-polarised): 5.2 to 6.0 min each on 8 vCPUs (Intel Xeon).", "Together these used 95 vCPU-minutes."]}}